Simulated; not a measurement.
{"formula": "Ag4CdSi2S7", "space_group": "Cc", "property": "point defect", "of": {"defect": "Cd on Ag's site", "site": ["Ag", "4a", 0.0675, 0.2875, 0.3618]}, "method": {"name": "r²SCAN supercell at one k-point, searched from several starting structures in PBEsol, corrected for its size, and set against HSE06's band edges", "program": "VASP 6.6.1, with our DFT code for the band edges and the permittivity, and pydefect 0.10.1 for the correction"}, "notes": ["Only the nearest neighbours are listed, so longer bonds may be left out.", "The remaining notes are on the crystal's structure and ground state.", "r²SCAN puts Cu's and Ag's filled d levels too high, so such a compound's gap is typically 0.6 to 1.1 eV too narrow, and can close."], "values": {"host_band_gap_eV": 2.38, "stable_charges": [1, 0], "transition_levels": [{"charges": "+1/0", "above_valence_band_eV": 2.34, "below_conduction_band_eV": 0.04, "kind": "shallow donor"}], "formation_energy_with_fermi_level_at_valence_band_top_eV": {"+1": -0.61, "0": 1.73, "-1": 4.38}, "formation_energy_with_fermi_level_in_mid_gap_eV": 0.58, "growth_for_these_energies": {"favours_the_defect": "most", "chemical_potentials_from_elements_at_0_K_eV": {"Cd": -1.22, "Ag": 0.0}, "in_equilibrium_with": ["elemental Ag", "solid SiS₂ from the Materials Project", "solid Ag₁₀Si₃S₁₁ from the Materials Project", "solid Ag₂CdSiS₄ (structure by analogy)"]}, "opposite_growth": {"chemical_potentials_from_elements_at_0_K_eV": {"Cd": -1.78, "Ag": -0.28}, "in_equilibrium_with": ["elemental S", "solid SiS₂ from the Materials Project", "solid Ag₁₀Si₃S₁₁ from the Materials Project", "solid Ag₂CdSiS₄ (structure by analogy)"], "adds_to_formation_energy_eV": 0.28}}, "structure": {"cell": {"a": 17.219, "b": 6.712, "c": 10.566, "beta": 93.35}, "sites": [["Ag", "4a", 0, 0.1034, 0], ["Ag", "4a", 0.0675, 0.2875, 0.3618], ["Ag", "4a", 0.219, 0.3033, 0.077], ["Ag", "4a", 0.2705, 0.1688, 0.46], ["Cd", "4a", 0.426, 0.1659, 0.1719], ["Si", "4a", 0.1362, 0.1856, 0.7157], ["Si", "4a", 0.3457, 0.3276, 0.7883], ["S", "4a", 0.0475, 0.3237, 0.8185], ["S", "4a", 0.1088, 0.1121, 0.1717], ["S", "4a", 0.1591, 0.3472, 0.5535], ["S", "4a", 0.2416, 0.1769, 0.8528], ["S", "4a", 0.3173, 0.3661, 0.2633], ["S", "4a", 0.3861, 0.1952, 0.6218], ["S", "4a", 0.4312, 0.2795, 0.9381]], "relaxed_in": "r²SCAN", "starting_structure": "a guess, made by putting other elements into another crystal's structure, and relaxing or resizing it with learned potentials"}, "ground_state": {"method": "r²SCAN", "program": "our DFT code", "energy_above_hull_meV_per_atom": 5, "magnetic_order": "none"}, "notes_on_the_results": {"notes": ["Charges from +1 to −1 were calculated, in a supercell of 84 atoms whose images lie 10.6 Å apart. There, at one mean-value k-point, away from Γ, VASP relaxed 13 defect structures with PBEsol, and then, with r²SCAN, the best at each charge that the defect held. A relaxation stops, often at its first step in the second functional, once it is predicted to gain under 4 meV more in the first or 8 meV in the second, and that gain is counted. One that runs out of steps may have up to 50 meV left. The size correction (after Kumagai and Oba) uses a static permittivity of 9.4 to 9.5 by axis. Of three sites it is on the one that is lowest at a charge of +1, by 0.10 and 0.11 eV in PBEsol. Its other charges were started only there, and on another site its levels may differ. Of the four sites that Ag has, only three were calculated.", "Aligned by the mean electrostatic potential, HSE06's valence-band top lies 0.50 eV below r²SCAN's, and its conduction-band bottom 0.19 eV above r²SCAN's, whose gap is 1.69 eV with the supercell's settings. Unless it is said below, a deep level stays put while those edges move, so its depth changes by that edge's shift.", "The level (+1/0) is shallow: no deeper state of its electron was found by a search that began in PBEsol, and a hydrogen-like model with a calculated band mass of 0.24 free-electron masses binds it by roughly 0.037 eV. No negative state was found to be stable in the gap (though the crossing (+1/−1) lies only 0.12 eV inside the conduction band).", "At a charge of +1, it has 4 S at 2.49 to 2.59 Å, where Ag had 4 S at 2.47 to 2.67 Å.", "At a charge of −1 it or the atoms near it can rearrange, but the best such structure that was found misses being stable by 0.27 eV where it comes nearest: it has 4 S at 2.61 to 3.10 Å and 1 Cd at 2.69 Å, where Ag had 4 S at 2.47 to 2.67 Å, and lies 1.0 Å off the site, and one S atom has moved 1.0 Å off its site.", "These energies put the crystal 5 meV per atom above its competing phases of other formulas, which is within the functional's error, so it is taken as level with them, which narrows the chemical potentials' range or fixes them.", "At a charge of −1 the extra electrons spread widely from each of the search's usual starting structures that settled in PBEsol, whose conduction band lies too low. So four distorted starting structures were relaxed again at a k-point where that band lies 0.60 eV higher. The lowest structure that kept those electrons localised was relaxed in r²SCAN at the usual k-point, and kept them there too.", "With the Fermi level less than 0.61 eV above the valence-band top its energy is below zero, so it would form until it had pushed the Fermi level back."], "on_the_method": {"known_error": "This sort of defect wasn't checked systematically, but donors' levels deeper than 0.1 eV were 0.4 eV from measured ones on average, and anion vacancies' 0.6 eV; formation energies were 0.5 eV off for Schottky and Frenkel pairs, nearly all in halides, and a like calculation of neutral oxygen vacancies was 0.8 eV off."}}, "run_times": {"this_property": ["Our DFT code, r²SCAN single point (28 atoms, 24 k-points): 44 s on 4 vCPUs (AMD EPYC).", "Our DFT code, HSE06 single point with band energies (28 atoms, 30 k-points, bands at 2 k-points): 7.4 min on 32 vCPUs (AMD EPYC).", "Our DFT code, r²SCAN single point with band energies (28 atoms, 36 k-points, bands at 4 k-points): 16 s on 16 vCPUs (AMD EPYC).", "Our DFT code, r²SCAN DFPT Γ-point phonons, permittivity and Born charges with their ground state (28 atoms, 24 k-points, further k-points of its own for the field's response): 5.5 min on 16 vCPUs (AMD EPYC).", "pydefect, finite-size charge corrections, 13 runs: 2 to 3 s each on 4 vCPUs, summing to 30 s.", "Its runs, timed or not, include those on the perfect crystal, and any on an element, but not those behind its hull of competing phases."]}}